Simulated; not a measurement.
{"material": "Ir(111) on Mo₂N(100) (anti-anatase structure)", "family": "metal films on ceramics with which they would react", "design": {"metal": "Ir(111)", "substrate": "Mo2N(100)"}, "interface": "Ir(111) on Mo₂N(100) (anti-anatase structure)", "metal_structure": "fcc", "model": "A clean film on a clean face, at 0 K. It is strained to a common cell with at least six of its atoms to a layer, and never to a smaller one or a multiple of that, even where the two lattices match, so it usually meets the face at many different sites. The work of adhesion is the work to part them, or twice the metal's surface energy if that is less. The contact angle follows from it by the Young–Dupré equation.", "method": "r²SCAN+rVV10 with PAW at 450 eV, in the DFT code. The learned potential PET-MAD searched for the face's reconstruction and the film's placing, and DFT relaxed the lowest that it found, with the ceramic's lower half held and the film's outer layers rigid. There is no dipole correction. Each material's crystal and surface energy, and an insulator's band edges, were calculated once beforehand, and aren't among this design's timed runs.", "check_against_measurements": {"summary": "This method failed its check. On 45 pairs that would react, changes in the work of adhesion were 1.3 J/m² from those of liquid drops, mostly read at second hand, where 0.45 was allowed and predicting none gives 0.94. Under half of the large changes had the right sign. The drops' works were divided by 0.78, for temperature. A real drop lies on the products of its reaction, while this film lies on the unreacted crystal. The angle was not scored, and the height and any barrier are unchecked.", "properties": {}}, "work_of_adhesion_J_per_m2": 4.35, "work_to_part_J_per_m2": 4.35, "work_to_part_before_sides_relax_J_per_m2": 5.58, "work_to_part_by_PET_MAD_J_per_m2": 3.49, "given_back_as_sides_relax_J_per_m2": {"film": 0.33, "ceramic": 0.9}, "contact_angle_degrees": 60, "metal_surface_energy_J_per_m2": 2.91, "ceramic_surface_energy_mean_of_both_faces_J_per_m2": 2.39, "first_layer_above_highest_ceramic_atom_angstrom": 2.14, "first_layer_to_nearest_ceramic_atom": {"Ir–Mo": {"least_angstrom": 2.4, "mean_angstrom": 2.64, "film_atoms": 21, "film_atoms_near_the_least": 18, "near_means_within_angstrom": 0.35}, "Ir–N": {"least_angstrom": 2.33, "mean_angstrom": 3.14, "film_atoms": 21, "film_atoms_near_the_least": 1, "near_means_within_angstrom": 0.35}}, "in_the_top_angstrom_of_a_cell_of_the_bare_face": "2 N and 4 Mo", "area_angstrom2": 134.3, "film_principal_strains": [0.0445, -0.0383], "angle_as_laid_between_film_shortest_in_plane_bond_and_face_shortest_repeat_degrees": 0.0, "k_mesh": [3, 2, 1], "crystals": ["Mo₂N is indexed in I41/amd, with a = 4.248 Å, c = 7.903 Å, as DFT relaxed it. It started from the Crystallography Open Database's entry 1541975, which PET-MAD relaxed first."], "structure_relaxed_by_PET_MAD": {"cell_angstrom": [[-8.495, 0.0, 0.0], [-4.248, -15.807, 0.0], [0.0, 0.0, 26.569]], "elements": ["Mo", "Mo", "Mo", "Mo", "Mo", "Mo", "Mo", "Mo", "Mo", "Mo", "Mo", "Mo", "Mo", "Mo", "Mo", "Mo", "N", "N", "N", "N", "N", "N", "N", "N", "Mo", "Mo", "Mo", "Mo", "Mo", "Mo", "Mo", "Mo", "Mo", "Mo", "Mo", "Mo", "Mo", "Mo", "Mo", "Mo", "N", "N", "N", "N", "N", "N", "N", "N", "Mo", "Mo", "Mo", "Mo", "Mo", "Mo", "Mo", "Mo", "Mo", "Mo", "Mo", "Mo", "Mo", "Mo", "Mo", "Mo", "N", "N", "N", "N", "N", "N", "N", "N", "Mo", "Mo", "Mo", "Mo", "Mo", "Mo", "Mo", "Mo", "Mo", "Mo", "Mo", "Mo", "Mo", "Mo", "Mo", "Mo", "N", "N", "N", "N", "N", "N", "N", "N", "Ir", "Ir", "Ir", "Ir", "Ir", "Ir", "Ir", "Ir", "Ir", "Ir", "Ir", "Ir", "Ir", "Ir", "Ir", "Ir", "Ir", "Ir", "Ir", "Ir", "Ir", "Ir", "Ir", "Ir", "Ir", "Ir", "Ir", "Ir", "Ir", "Ir", "Ir", "Ir", "Ir", "Ir", "Ir", "Ir", "Ir", "Ir", "Ir", "Ir", "Ir", "Ir", "Ir", "Ir", "Ir", "Ir", "Ir", "Ir", "Ir", "Ir", "Ir", "Ir", "Ir", "Ir", "Ir", "Ir", "Ir", "Ir", "Ir", "Ir", "Ir", "Ir", "Ir", "Ir", "Ir", "Ir", "Ir", "Ir", "Ir", "Ir", "Ir", "Ir", "Ir", "Ir", "Ir", "Ir", "Ir", "Ir", "Ir", "Ir", "Ir", "Ir", "Ir", "Ir"], "positions_angstrom": [[-10.618, -15.792, 5.732], [-6.37, -15.792, 5.732], [-6.37, -7.889, 5.732], [-2.122, -7.889, 5.732], [-6.371, -3.764, 5.71], [-2.123, -3.764, 5.71], [-6.371, -11.667, 5.71], [-10.619, -11.667, 5.71], [-8.495, -5.934, 5.732], [-4.248, -5.934, 5.732], [-8.495, -13.838, 5.732], [-4.248, -13.838, 5.732], [-8.494, -2.157, 5.711], [-4.247, -2.157, 5.711], [-8.494, -10.06, 5.711], [-4.247, -10.06, 5.711], [-6.372, -5.799, 5.5], [-2.124, -5.799, 5.5], [-6.372, -13.702, 5.5], [-10.62, -13.702, 5.5], [-8.495, -8.026, 5.5], [-4.247, -8.026, 5.5], [-4.247, -0.123, 5.5], [-8.495, -0.123, 5.5], [-8.496, -4.062, 7.729], [-4.248, -4.062, 7.729], [-8.496, -11.965, 7.729], [-4.248, -11.965, 7.729], [-8.496, -7.793, 7.729], [-4.248, -7.793, 7.729], [-8.496, -15.696, 7.729], [-4.248, -15.696, 7.729], [-6.372, -1.866, 7.729], [-2.124, -1.866, 7.729], [-6.372, -9.769, 7.729], [-10.619, -9.769, 7.729], [-6.372, -6.038, 7.729], [-2.124, -6.038, 7.729], [-6.372, -13.941, 7.729], [-10.619, -13.941, 7.729], [-8.496, -1.976, 7.729], [-4.248, -1.976, 7.729], [-8.496, -9.879, 7.729], [-4.248, -9.879, 7.729], [-6.372, -3.952, 7.729], [-2.124, -3.952, 7.729], [-6.372, -11.855, 7.729], [-10.619, -11.855, 7.729], [-6.372, -0.158, 9.916], [-2.099, -0.161, 9.929], [-6.38, -8.081, 9.933], [-10.628, -8.069, 9.942], [-6.378, -3.868, 9.907], [-2.112, -3.851, 9.914], [-6.414, -11.767, 9.867], [-10.593, -11.752, 9.873], [-8.503, -5.734, 9.955], [-4.255, -5.774, 9.959], [-8.478, -13.657, 9.906], [-4.242, -13.682, 9.873], [-8.498, -2.081, 9.908], [-4.251, -2.059, 9.965], [-8.491, -9.964, 9.879], [-4.243, -9.985, 9.927], [-6.384, -5.985, 9.903], [-2.133, -5.973, 9.897], [-6.364, -13.878, 9.883], [-10.601, -13.866, 9.863], [-8.507, -7.842, 9.946], [-4.26, -7.865, 9.904], [-4.241, 0.05, 9.861], [0.006, 0.037, 9.842], [-8.514, -4.026, 11.899], [-4.261, -4.096, 12.175], [-8.468, -11.778, 12.068], [-4.251, -12.221, 12.227], [-8.521, -7.684, 12.175], [-4.274, -8.11, 12.071], [-8.505, -15.711, 12.002], [-4.1, -15.614, 12.098], [-6.374, -1.795, 12.035], [-2.096, -1.749, 12.032], [-6.402, -9.921, 11.963], [-10.633, -9.828, 11.961], [-6.278, -5.909, 12.09], [-2.259, -5.89, 12.086], [-6.486, -14.028, 12.074], [-10.491, -13.934, 12.014], [-8.484, -1.886, 11.909], [-4.234, -2.002, 12.095], [-8.509, -9.711, 11.884], [-4.257, -10.167, 11.901], [-6.397, -3.855, 11.932], [-2.129, -3.828, 11.925], [-6.348, -11.98, 11.857], [-10.616, -11.89, 11.878], [-12.821, -11.135, 14.594], [-14.19, -13.394, 14.451], [-15.511, -15.716, 14.214], [-9.953, -2.143, 14.592], [-11.296, -4.427, 14.479], [-12.804, -6.566, 14.088], [-14.23, -8.891, 14.397], [-15.707, -11.172, 14.481], [-17.081, -13.553, 14.047], [-18.71, -15.719, 14.056], [-12.849, -2.136, 14.398], [-14.332, -4.435, 14.468], [-15.737, -6.681, 14.334], [-17.083, -8.913, 14.544], [-9.917, -11.18, 14.476], [-11.452, -13.407, 14.411], [-12.879, -15.696, 14.509], [-15.7, -2.146, 14.59], [-8.573, -4.382, 14.502], [-9.891, -6.68, 14.335], [-11.399, -8.894, 14.403], [-11.397, -10.432, 16.693], [-12.814, -12.692, 16.723], [-14.281, -14.948, 16.686], [-8.575, -1.396, 16.75], [-10.0, -3.676, 16.716], [-11.417, -5.933, 16.662], [-12.824, -8.163, 16.66], [-14.248, -10.43, 16.694], [-15.662, -12.718, 16.65], [-17.072, -14.964, 16.578], [-11.444, -1.404, 16.66], [-12.823, -3.676, 16.639], [-14.228, -5.931, 16.661], [-15.634, -8.181, 16.669], [-17.076, -10.47, 16.702], [-18.483, -12.731, 16.639], [-11.375, -14.963, 16.649], [-14.209, -1.404, 16.652], [-15.651, -3.679, 16.71], [-8.574, -5.938, 16.689], [-10.014, -8.179, 16.675], [-9.994, -9.726, 18.855], [-11.41, -11.985, 18.855], [-12.826, -14.243, 18.855], [-7.162, -0.694, 18.855], [-8.578, -2.952, 18.855], [-9.994, -5.21, 18.855], [-11.41, -7.468, 18.855], [-12.826, -9.726, 18.855], [-14.242, -11.985, 18.855], [-15.658, -14.243, 18.855], [-9.994, -0.694, 18.855], [-11.41, -2.952, 18.855], [-12.826, -5.21, 18.855], [-14.242, -7.468, 18.855], [-15.658, -9.726, 18.855], [-17.074, -11.985, 18.855], [-18.489, -14.243, 18.855], [-12.826, -0.694, 18.855], [-14.242, -2.952, 18.855], [-15.658, -5.21, 18.855], [-17.074, -7.468, 18.855], [-12.826, -11.232, 21.069], [-14.242, -13.49, 21.069], [-15.658, -15.748, 21.069], [-9.994, -2.2, 21.069], [-11.41, -4.458, 21.069], [-12.826, -6.716, 21.069], [-14.242, -8.974, 21.069], [-15.658, -11.232, 21.069], [-17.074, -13.49, 21.069], [-18.489, -15.748, 21.069], [-12.826, -2.2, 21.069], [-14.242, -4.458, 21.069], [-15.658, -6.716, 21.069], [-17.074, -8.974, 21.069], [-9.994, -11.232, 21.069], [-11.41, -13.49, 21.069], [-12.826, -15.748, 21.069], [-15.658, -2.2, 21.069], [-8.578, -4.458, 21.069], [-9.994, -6.716, 21.069], [-11.41, -8.974, 21.069]]}, "structure_relaxed_by_DFT": {"cell_angstrom": [[-8.495, 0.0, 0.0], [-4.248, -15.807, 0.0], [0.0, 0.0, 26.569]], "elements": ["Mo", "Mo", "Mo", "Mo", "Mo", "Mo", "Mo", "Mo", "Mo", "Mo", "Mo", "Mo", "Mo", "Mo", "Mo", "Mo", "N", "N", "N", "N", "N", "N", "N", "N", "Mo", "Mo", "Mo", "Mo", "Mo", "Mo", "Mo", "Mo", "Mo", "Mo", "Mo", "Mo", "Mo", "Mo", "Mo", "Mo", "N", "N", "N", "N", "N", "N", "N", "N", "Mo", "Mo", "Mo", "Mo", "Mo", "Mo", "Mo", "Mo", "Mo", "Mo", "Mo", "Mo", "Mo", "Mo", "Mo", "Mo", "N", "N", "N", "N", "N", "N", "N", "N", "Mo", "Mo", "Mo", "Mo", "Mo", "Mo", "Mo", "Mo", "Mo", "Mo", "Mo", "Mo", "Mo", "Mo", "Mo", "Mo", "N", "N", "N", "N", "N", "N", "N", "N", "Ir", "Ir", "Ir", "Ir", "Ir", "Ir", "Ir", "Ir", "Ir", "Ir", "Ir", "Ir", "Ir", "Ir", "Ir", "Ir", "Ir", "Ir", "Ir", "Ir", "Ir", "Ir", "Ir", "Ir", "Ir", "Ir", "Ir", "Ir", "Ir", "Ir", "Ir", "Ir", "Ir", "Ir", "Ir", "Ir", "Ir", "Ir", "Ir", "Ir", "Ir", "Ir", "Ir", "Ir", "Ir", "Ir", "Ir", "Ir", "Ir", "Ir", "Ir", "Ir", "Ir", "Ir", "Ir", "Ir", "Ir", "Ir", "Ir", "Ir", "Ir", "Ir", "Ir", "Ir", "Ir", "Ir", "Ir", "Ir", "Ir", "Ir", "Ir", "Ir", "Ir", "Ir", "Ir", "Ir", "Ir", "Ir", "Ir", "Ir", "Ir", "Ir", "Ir", "Ir"], "positions_angstrom": [[-10.618, -15.792, 5.732], [-6.37, -15.792, 5.732], [-6.37, -7.889, 5.732], [-2.122, -7.889, 5.732], [-6.371, -3.764, 5.71], [-2.123, -3.764, 5.71], [-6.371, -11.667, 5.71], [-10.619, -11.667, 5.71], [-8.495, -5.934, 5.732], [-4.248, -5.934, 5.732], [-8.495, -13.838, 5.732], [-4.248, -13.838, 5.732], [-8.494, -2.157, 5.711], [-4.247, -2.157, 5.711], [-8.494, -10.06, 5.711], [-4.247, -10.06, 5.711], [-6.372, -5.799, 5.5], [-2.124, -5.799, 5.5], [-6.372, -13.702, 5.5], [-10.62, -13.702, 5.5], [-8.495, -8.026, 5.5], [-4.247, -8.026, 5.5], [-4.247, -0.123, 5.5], [-8.495, -0.123, 5.5], [-8.496, -4.062, 7.729], [-4.248, -4.062, 7.729], [-8.496, -11.965, 7.729], [-4.248, -11.965, 7.729], [-8.496, -7.793, 7.729], [-4.248, -7.793, 7.729], [-8.496, -15.696, 7.729], [-4.248, -15.696, 7.729], [-6.372, -1.866, 7.729], [-2.124, -1.866, 7.729], [-6.372, -9.769, 7.729], [-10.619, -9.769, 7.729], [-6.372, -6.038, 7.729], [-2.124, -6.038, 7.729], [-6.372, -13.941, 7.729], [-10.619, -13.941, 7.729], [-8.496, -1.976, 7.729], [-4.248, -1.976, 7.729], [-8.496, -9.879, 7.729], [-4.248, -9.879, 7.729], [-6.372, -3.952, 7.729], [-2.124, -3.952, 7.729], [-6.372, -11.855, 7.729], [-10.619, -11.855, 7.729], [-6.378, -0.155, 9.919], [-2.106, -0.149, 9.924], [-6.368, -8.077, 9.964], [-10.632, -8.062, 9.976], [-6.401, -3.855, 9.88], [-2.099, -3.83, 9.881], [-6.405, -11.752, 9.875], [-10.586, -11.748, 9.878], [-8.504, -5.743, 9.959], [-4.252, -5.791, 9.97], [-8.49, -13.668, 9.898], [-4.249, -13.701, 9.87], [-8.496, -2.085, 9.889], [-4.246, -2.069, 9.93], [-8.495, -9.948, 9.887], [-4.248, -10.026, 9.904], [-6.379, -5.964, 9.918], [-2.13, -5.945, 9.911], [-6.374, -13.857, 9.881], [-10.604, -13.856, 9.872], [-8.502, -7.85, 9.95], [-4.256, -7.902, 9.912], [-4.245, 0.033, 9.879], [0.005, 0.01, 9.826], [-8.503, -3.943, 11.921], [-4.261, -4.085, 12.237], [-8.494, -11.833, 12.052], [-4.26, -12.157, 12.216], [-8.512, -7.722, 12.165], [-4.266, -8.058, 12.046], [-8.509, -15.733, 12.012], [-4.178, -15.584, 12.063], [-6.384, -1.85, 12.004], [-2.099, -1.831, 11.987], [-6.392, -9.912, 12.026], [-10.606, -9.871, 12.045], [-6.304, -5.93, 12.104], [-2.214, -5.91, 12.104], [-6.498, -14.02, 12.05], [-10.494, -13.971, 12.018], [-8.495, -1.832, 11.886], [-4.243, -2.036, 12.048], [-8.495, -9.746, 11.887], [-4.249, -10.117, 11.865], [-6.376, -3.909, 11.884], [-2.135, -3.892, 11.876], [-6.348, -11.962, 11.845], [-10.647, -11.914, 11.851], [-12.826, -11.207, 14.565], [-14.172, -13.467, 14.417], [-15.528, -15.769, 14.231], [-9.991, -2.211, 14.541], [-11.32, -4.493, 14.457], [-12.817, -6.656, 14.14], [-14.2, -8.962, 14.39], [-15.696, -11.222, 14.46], [-17.059, -13.584, 14.033], [-18.652, -15.769, 14.118], [-12.836, -2.184, 14.376], [-14.306, -4.494, 14.45], [-15.724, -6.753, 14.327], [-17.09, -8.978, 14.492], [-9.917, -11.237, 14.456], [-11.458, -13.472, 14.386], [-12.858, -15.78, 14.445], [-15.661, -2.21, 14.541], [-8.571, -4.447, 14.466], [-9.892, -6.751, 14.326], [-11.418, -8.965, 14.389], [-11.38, -10.5, 16.654], [-12.811, -12.751, 16.684], [-14.239, -15.016, 16.644], [-8.573, -1.479, 16.701], [-9.999, -3.75, 16.665], [-11.421, -6.003, 16.624], [-12.819, -8.238, 16.64], [-14.258, -10.496, 16.658], [-15.65, -12.793, 16.606], [-17.068, -15.026, 16.567], [-11.422, -1.464, 16.626], [-12.818, -3.738, 16.621], [-14.22, -5.999, 16.627], [-15.647, -8.248, 16.638], [-17.068, -10.533, 16.662], [-18.491, -12.798, 16.604], [-11.401, -15.026, 16.62], [-14.222, -1.467, 16.624], [-15.642, -3.749, 16.661], [-8.57, -6.004, 16.641], [-9.995, -8.247, 16.645], [-9.988, -9.798, 18.818], [-11.404, -12.056, 18.818], [-12.82, -14.314, 18.818], [-7.156, -0.766, 18.818], [-8.572, -3.024, 18.818], [-9.988, -5.282, 18.818], [-11.404, -7.54, 18.818], [-12.82, -9.798, 18.818], [-14.236, -12.056, 18.818], [-15.651, -14.314, 18.818], [-9.988, -0.766, 18.818], [-11.404, -3.024, 18.818], [-12.82, -5.282, 18.818], [-14.236, -7.54, 18.818], [-15.651, -9.798, 18.818], [-17.067, -12.056, 18.818], [-18.483, -14.314, 18.818], [-12.82, -0.766, 18.818], [-14.236, -3.024, 18.818], [-15.651, -5.282, 18.818], [-17.067, -7.54, 18.818], [-12.82, -11.303, 21.031], [-14.236, -13.562, 21.031], [-15.651, -15.82, 21.031], [-9.988, -2.271, 21.031], [-11.404, -4.529, 21.031], [-12.82, -6.787, 21.031], [-14.236, -9.045, 21.031], [-15.651, -11.303, 21.031], [-17.067, -13.562, 21.031], [-18.483, -15.82, 21.031], [-12.82, -2.271, 21.031], [-14.236, -4.529, 21.031], [-15.651, -6.787, 21.031], [-17.067, -9.045, 21.031], [-9.988, -11.303, 21.031], [-11.404, -13.562, 21.031], [-12.82, -15.82, 21.031], [-15.651, -2.271, 21.031], [-8.572, -4.529, 21.031], [-9.988, -6.787, 21.031], [-11.404, -9.045, 21.031]]}, "notes_on_the_results": {"warnings": ["By PET-MAD's energies of known phases, these two would react, by 0.24 eV an atom. This is their contact before any new phase has grown."]}, "run_times": ["search of a film's placings with PET-MAD (180 atoms): 156 s on 16 vCPUs (AMD EPYC).", "r²SCAN+rVV10 relaxation of a slab, 6 runs (84 to 180 atoms): 31 to 3,205 s each on 16 vCPUs (AMD EPYC, Intel Xeon)."]}